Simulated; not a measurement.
{"formula": "VWNi6", "space_group": "Pmm2", "property": "orbital make-up of the electronic states", "method": {"name": "r²SCAN, with Löwdin's projections of the states", "program": "our DFT code", "known_error": "In our tests on 61 crystals, our DFT code and VASP agreed within 0.05 eV on a centre and 1 point on a share nine times in ten, but another choice of orbitals often changes a share by 10 to 60% of itself, and typically moves a centre by 0.1 eV, or by 0.3 for an early metal's d and 0.7 for a metal's p."}, "notes": ["Our DFT code projects the states on free atoms' orbitals, made orthogonal by Löwdin's method, and our own script averages over energy, so counts and shares are approximate.", "A shell's centre is the mean energy of the middle 80% of its filled states, over all its element's atoms, and its marks are the means around their 10% and 90% points. Its count includes its share of the bonds, so a formally empty shell has one too.", "Energies are from the Fermi level, and states are counted down to −12 eV, or −17 for V 3d and W 5d. A shell may have gaps between its marks, so its centre is a mean and needn't be a level. Weight in a distant band can pull a mark far out, and the centre too.", "Densities of states are of both spins, and are converged to about 5%, except beside narrow peaks and in dips. Those at the Fermi level are averaged over about 0.1 eV, so beside a steep edge they take in its tail.", "The rest of the states lies in shells that aren't named, such as most elements' outer s, or in no orbital, as between the atoms. Most metals' empty p shells aren't projected on, so their neighbours' counts and shares take in part of that weight.", "These states are calculated without spin–orbit coupling, which would split W 5d."], "caution": "The crystal's structure or ground state is in some doubt; see the notes after the results.", "structure": {"cell": {"a": 4.142, "b": 4.952, "c": 4.382}, "sites": [["V", "1a", 0, 0, 0], ["W", "1d", 0.5, 0.5, 0.305], ["Ni", "1b", 0, 0.5, 0.9825], ["Ni", "1c", 0.5, 0, 0.3144], ["Ni", "2g", 0, 0.2477, 0.4913], ["Ni", "2h", 0.5, 0.2462, 0.8109]], "relaxed_in": "r²SCAN", "starting_structure": "a calculated one, made by putting other elements into a structure from the Materials Project or the Crystallography Open Database and relaxing it with the learned potential PET-OMat"}, "values": {"filled_shells": {"V 3d": {"electrons_per_atom": 3.9, "centre_eV": -2.51, "lower_mark_eV": -4.8, "upper_mark_eV": -0.5}, "W 5d": {"electrons_per_atom": 5.1, "centre_eV": -3.69, "lower_mark_eV": -5.5, "upper_mark_eV": -1.0}, "Ni 3d": {"electrons_per_atom": 8.8, "centre_eV": -2.38, "lower_mark_eV": -4.3, "upper_mark_eV": -0.8}}, "states_at_the_fermi_level_per_eV_per_atom": 0.66, "mean_states_per_eV_per_atom_in_ranges_from_the_fermi_level": {"−1.5 to 0 eV": 1.37, "−0.3 to 0 eV": 0.73, "0 to 0.3 eV": 0.7, "0 to 1.5 eV": 0.98}, "shares_at_the_fermi_level_percent": {"Ni 3d": 55, "V 3d": 20, "W 5d": 13, "the rest": 13}, "states_at_the_fermi_level_per_eV_per_atom_of_its_element": {"V 3d": 1.04, "W 5d": 0.66, "Ni 3d": 0.48}}, "ground_state": {"method": "r²SCAN", "program": "our DFT code", "energy_above_hull_meV_per_atom": 1, "magnetic_order": "antiferromagnetic", "kind_of_order_is_decided_in_this_method": false}, "notes_on_the_results": {"notes": ["Within 1.5 eV of the Fermi level the density of states, per eV and atom and averaged over about 0.1 eV, is highest (2.34) at −1.30 eV. Within 1.5 eV of the Fermi level it is lowest (0.63) at +0.75 eV.", "The remaining notes are on the crystal's structure and ground state.", "The magnetic order is undecided, since the lowest states are too close to rank with confidence. Only some starts reach its moments, and DFT often gives such a metal moments that the real one lacks, so this one's may not be real."]}, "run_times": {"this_property": ["Our DFT code, r²SCAN single point with density of states (16 atoms, 252 k-points, 1,664-point k-mesh for the density of states, spin-polarised): 2.9 min on 16 vCPUs (AMD EPYC)."]}}